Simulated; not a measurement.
{"formula": "InTe", "space_group": "P6_3/mmc", "property": "one free layer's structure and bands, and the energy to peel it off the crystal", "method": {"name": "r²SCAN+rVV10, with HSE06 for the gap that is marked so", "program": "dft", "known_error": "In our tests its exfoliation energies lay within the wide scatter of measurements for three crystals and 35% under the one measurement for a fourth, the gaps of 11 monolayers were on average a fifth narrower than tunnelling spectra give on a substrate (which itself narrows them), and the ionisation energies of three dichalcogenides were within 0.15 eV of the usual values on a substrate, so that with the narrow gaps their affinities came out 0.4 to 0.6 eV too large, while wide-gap BN's ionisation energy was 1.5 eV too small. Those tests were all without HSE06."}, "notes": ["The layer's other figures leave out spin–orbit coupling.", "The shortest contact between the crystal's layers is Te–Te.", "The layer was relaxed with about 14 Å of vacuum between its images, keeping its symmetry, and wasn't tested for distortions or unstable vibrations. Its cell is converged to about 0.3% by its stress, with any steps made between relaxations in fixed cells.", "The space group and the ground state are the bulk crystal's, as are the sizes of the errors in the later notes, though their warnings about the method hold for the layer too.", "The remaining notes are on the crystal's structure and ground state.", "Without spin–orbit coupling, a narrow gap in r²SCAN+rVV10 of a compound of Sb, Te, Hg or Tl can be too wide as well as too narrow.", "With spin–orbit coupling a gap in r²SCAN+rVV10 is usually too narrow, so it needn't be nearer the real one than the gap without."], "caution": "Some of these results are doubtful; see the notes after them.", "values": {"exfoliation_energy_meV_per_Å2": 14.5, "exfoliation_energy_meV_per_atom": 58, "layer_band_gap_eV": 1.97, "layer_gap_is_direct": false, "layer_least_direct_gap_eV": 2.08, "layer_valence_top_at": "a point 0.2 of the way from Γ to M", "layer_conduction_bottom_at": "M", "layer_band_gap_hse06_eV": 2.34, "layer_band_gap_with_spin_orbit_eV": 1.81, "layer_ionisation_energy_eV": 5.7, "layer_electron_affinity_eV": 3.73, "layer_magnetic_order": "none", "layer_thickness_between_outermost_nuclei_Å": 5.55, "layer_strain_when_freed_percent": -0.2, "layer_spacing_in_the_crystal_Å": 8.94, "shortest_contact_between_layers_Å": 4.21}, "structure": {"free_layer": {"layer_group_in_its_standard_setting": "p-6m2", "cell": {"a": 4.299, "b": 4.299, "gamma": 120.0}, "columns": ["element", "x", "y", "height_Å"], "atoms": [["In", 0.6667, 0.3333, -1.389], ["In", 0.6667, 0.3333, 1.389], ["Te", 0.3333, 0.6667, -2.775], ["Te", 0.3333, 0.6667, 2.775]], "relaxed_in": "r²SCAN+rVV10"}, "bulk_crystal": {"cell": {"a": 4.307, "c": 17.887}, "sites": [["In", "4f", "1/3", "2/3", 0.1723], ["Te", "4f", "1/3", "2/3", 0.595]], "relaxed_in": "r²SCAN+rVV10", "starting_structure": "a calculated one from the Alexandria database"}}, "ground_state": {"method": "r²SCAN+rVV10", "program": "dft", "energy_above_hull_meV_per_atom": 0, "magnetic_order": "none"}, "notes_on_the_results": {"notes": ["Where the edges lie is less sure than the gap, since other valleys may come close.", "In HSE06, by the DFT code, at the same positions and without spin–orbit coupling, the layer's gap is 2.34 eV, direct or nearly so. The crystal's gap in HSE06 is 1.01 eV.", "In the DFT code's r²SCAN+rVV10, the layer's gap is 1.81 eV with spin–orbit coupling and 1.97 eV without."]}, "run_times": {"this_property": ["r²SCAN+rVV10 single point, 7 runs: from 6 s (4 atoms, 49 k-points, cell with vacuum) to 16 s (8 atoms, 147 k-points) on 4 vCPUs (AMD EPYC), summing to 70 s.", "r²SCAN+rVV10 single point (8 atoms, 147 k-points): 11 s on 16 vCPUs (AMD EPYC).", "r²SCAN+rVV10 relaxation in a fixed cell, 3 runs (4 atoms, 49 k-points, cell with vacuum): from 8 s (2 steps) to 13 s (4 steps) on 4 vCPUs (AMD EPYC), summing to 30 s.", "r²SCAN+rVV10 single point with band energies, 4 runs (4 atoms, 36 k-points, cell with vacuum): from 12 s to 13 s (both of those: bands at 47 k-points) on 4 vCPUs (AMD EPYC), summing to 49 s.", "HSE06 single point with band energies, 2 runs: 21 s (4 atoms, 54 k-points, bands at 3 k-points, cell with vacuum) and 42 s (8 atoms, 98 k-points, bands at 1 k-point) on 16 vCPUs (AMD EPYC).", "r²SCAN+rVV10+SOC single point with band energies (4 atoms, 25 k-points, bands at 11 k-points, cell with vacuum): 23 s on 4 vCPUs (AMD EPYC).", "r²SCAN+rVV10+SOC single point with band energies (4 atoms, 25 k-points, with a search for the band edges over many further k-points, cell with vacuum): 8 s on 16 vCPUs (AMD EPYC).", "Together these used 33 vCPU-minutes."]}}